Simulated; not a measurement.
{"formula": "Pt2SnS6", "space_group": "C2/m", "property": "point defect", "of": {"defect": "F on S's site", "site": ["S", "4i", 0.3257, 0, 0.9016]}, "method": {"name": "HSE06 supercell at one k-point, with the atoms held where r²SCAN+rVV10 left them after a search in PBEsol, and corrected for its size", "program": "VASP 6.6.1, with our DFT code for the band gap and the permittivities, and pydefect 0.10.1 for the correction"}, "notes": ["Charges from +1 to −1 were calculated, in a supercell of 54 atoms whose images lie 10.7 Å apart. There, at one mean-value k-point, away from Γ, VASP relaxed 13 defect structures with PBEsol, and then, with r²SCAN+rVV10, the best at each charge that the defect held. A relaxation stops, often at its first step in the second functional, once it is predicted to gain under 4 meV more in the first or 8 meV in the second, and that gain is counted. One that runs out of steps may have up to 50 meV left. The size correction (after Kumagai and Oba) uses a static permittivity of 6.4 to 16.0 by axis. Of three sites it is on the one that is lowest at a charge of +1, by 0.68 and 1.23 eV in PBEsol. Its other charges were started only there, and on another site its levels may differ.", "Only the nearest neighbours are listed, so longer bonds may be left out.", "The remaining notes are on the crystal's structure and ground state.", "The gap in r²SCAN+rVV10 is typically 20 to 30% too narrow, by our tests."], "caution": "Some of these results are doubtful; see the notes after them.", "values": {"host_band_gap_eV": 1.93, "stable_charges": [1, 0, -1], "transition_levels": [{"charges": "+1/0", "above_valence_band_eV": 0.89, "below_conduction_band_eV": 1.04}, {"charges": "0/-1", "above_valence_band_eV": 1.84, "below_conduction_band_eV": 0.09}]}, "structure": {"cell": {"a": 11.417, "b": 3.579, "c": 9.937, "beta": 113.78}, "sites": [["Pt", "4i", 0.3312, 0, 0.6641], ["Sn", "2a", 0, 0, 0], ["S", "4i", 0.0165, 0, 0.2647], ["S", "4i", 0.3206, 0, 0.42], ["S", "4i", 0.3257, 0, 0.9016]], "relaxed_in": "r²SCAN+rVV10", "starting_structure": "a calculated one from the Alexandria database"}, "ground_state": {"method": "r²SCAN+rVV10", "program": "our DFT code", "energy_above_hull_meV_per_atom": 0, "magnetic_order": "none"}, "notes_on_the_results": {"notes": ["VASP then ran HSE06 on three of the defect's structures and on the perfect cell, with the atoms held. Those are the states that were stable in r²SCAN or might become so, and the hybrid hasn't tested any other charge. The valence-band top is the perfect cell's highest level, moved by r²SCAN's step from its k-point to the true top, and the gap of 1.9 eV is HSE06's by our DFT code. These values leave out spin–orbit coupling, which widens the ground state's gap by 0.02 eV.", "As the Fermi level rises through the gap, the defect's charge goes from +1 to 0, then −1. (+1/0) lies 0.89 eV above the valence-band top and 1.04 eV below the conduction-band bottom. (0/−1) lies 1.84 eV above the valence-band top and 0.09 eV below the conduction-band bottom.", "Counting from the valence-band top, the study from r²SCAN+rVV10's energies, in the same gap, has (+1/0) at 0.95 eV; (0/−1) at 1.75 eV.", "At a charge of +1, it has 1 Pt at 2.26 Å and 2 Sn at 2.36 Å, where S had 1 Pt at 2.39 Å and 2 Sn at 2.56 Å, and lies 0.5 Å off the site. At a charge of 0, with one unpaired electron and 83% of the atoms' spin on one Pt and one S, it has 2 Sn at 2.20 Å, where S had 1 Pt at 2.39 Å and 2 Sn at 2.56 Å (of which 1 Pt is now 2.91 Å away), and lies 0.7 Å off the site. At a charge of −1, it has 2 Sn at 2.19 Å, where S had 1 Pt at 2.39 Å and 2 Sn at 2.56 Å (of which 1 Pt is now 3.01 Å away), and lies 0.8 Å off the site.", "The level (0/−1) lies so near the conduction-band bottom that the charge −1 may not be stable."], "on_the_method": {"known_error": "Twenty donors' levels were 0.13 eV from measured ones on average, but the eight deeper than 0.1 eV were 0.3 off and the worst 1.2."}}, "run_times": {"this_property": ["Our DFT code, r²SCAN single point, 2 runs (9 atoms): 9 s (54 k-points) and 17 s (240 k-points) on 4 vCPUs (AMD EPYC).", "Our DFT code, r²SCAN single point with band energies, 4 runs (9 atoms, 54 k-points): from 10 s (bands at 15 k-points) to 17 s (bands at 103 k-points) on 4 vCPUs (AMD EPYC), summing to 50 s.", "Our DFT code, HSE06 single point with band energies (9 atoms, 120 k-points, bands at 8 k-points): 2.9 min on 16 vCPUs (Intel Xeon).", "Our DFT code, r²SCAN single point with band energies (9 atoms, 135 k-points, bands at 4 k-points): 14 s on 4 vCPUs (Intel Xeon).", "Our DFT code, r²SCAN DFPT Γ-point phonons, permittivity and Born charges with their ground state (9 atoms, 120 k-points, further k-points of its own for the field's response): 1.8 min on 16 vCPUs (Intel Xeon).", "pydefect, finite-size charge corrections, 14 runs: 2 to 5 s each on 4 vCPUs (Intel Xeon), summing to 40 s.", "Its runs, timed or not, include those on the perfect crystal, and the semilocal search for the defect's structures."]}}